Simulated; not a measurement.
{"formula": "YAgAl2", "space_group": "R-3m", "property": "plasma frequency and Fermi velocity", "method": {"name": "r²SCAN", "program": "The DFT code and BoltzTraP2 26.3.1", "known_error": "In our tests on 28 metals, its plasma frequencies missed the measured ones by 13% in the median and were mostly too high, most of all in the magnets Fe and FeSn, at 1.7 and 2.6 times the measured."}, "notes": ["BoltzTraP2 interpolated the bands from 266 irreducible k-points. The sums over the Fermi surface are at 300 K, without spin–orbit coupling. The plasma frequency is Drude's, unscreened. All electrons are taken to have one mean free path λ, which isn't calculated. Correlations that make electrons heavier are left out."], "values": {"plasma_frequency_eV": 3.36, "rms_fermi_velocity_1e5_m_per_s": 3.93, "resistivity_times_mean_free_path_1e-16_ohm_m2": 18.9, "lowest_plasma_frequency_eV": 2.61, "highest_plasma_frequency_eV": 3.68, "resistivity_times_mean_free_path_along_best_axis_1e-16_ohm_m2": 16.3, "resistivity_times_mean_free_path_along_worst_axis_1e-16_ohm_m2": 27.7}, "structure": {"cell": {"a": 5.554, "c": 26.268}, "sites": [["Y", "3a", 0, 0, 0], ["Y", "6c", 0, 0, 0.1416], ["Ag", "3b", 0, 0, 0.5], ["Ag", "6c", 0, 0, 0.3352], ["Al", "18h", 0.1635, 0.8365, 0.2497]], "relaxed_in": "r²SCAN", "starting_structure": "a calculated one, made by putting other elements into a structure from the Materials Project or the Crystallography Open Database and relaxing it with the learned potential PET-OMat"}, "ground_state": {"method": "r²SCAN", "program": "dft", "energy_above_hull_meV_per_atom": 18, "magnetic_order": "none"}, "notes_on_the_results": {"notes": ["The plasma frequency is 3.68 eV in the ab plane and 2.61 along c, with a root mean square of 3.36. On their own k-mesh, these sums have 0.55 states per eV and atom at the Fermi level.", "The resistivity times λ is 16.3 × 10⁻¹⁶ Ω m² in the ab plane and 27.7 along c, with a harmonic mean of 18.9."]}, "run_times": {"this_property": ["r²SCAN single point with band energies (12 atoms, 196 k-points, bands at 42 k-points): 16 s on 4 vCPUs (AMD EPYC).", "r²SCAN single point with band energies, 4 runs (12 atoms, 196 k-points): from 9 s (bands at 98 k-points) to 21 s (bands at 320 k-points) on 16 vCPUs (AMD EPYC), summing to 59 s.", "BoltzTraP2, band interpolation and Boltzmann transport, 3 runs (12 atoms, 5 bands): from 3 s (42 irreducible k-points) to 5 s (266 irreducible k-points) on 4 vCPUs (AMD EPYC), summing to 12 s.", "Together these used 18 vCPU-minutes."]}}